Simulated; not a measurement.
{"formula": "ScAu", "space_group": "Cmcm", "property": "optical response and colour of a metal", "method": {"name": "r²SCAN", "program": "dft", "known_error": "In our tests on 21 metals, its reflectance near 633 nm missed the measured one by 4 percentage points in the median, but by 19 to 28 in copper, TiN and AuAl₂, and in an earlier test by 38 in VN."}, "notes": ["The spectrum is that of independent particles, without local fields or spin–orbit coupling. The free electrons' damping isn't calculated, but taken as 0.1 eV. The transitions between bands are smeared by 0.1 eV, and their lifetimes, which would smooth peaks and dips, are left out.", "A reflectance is a flat surface's at normal incidence, and the colour is that of its mirror reflection in daylight. They and ε are means over polarisations. The film is free-standing and has that mean ε, and the sunlight is AM1.5G. The sphere is far smaller than the wavelength, and a value for a range is a mean over photon energy. The dip is the lowest clear local minimum from 390 to 750 nm, and its place is only rough.", "r²SCAN puts the filled d bands of Au too high, so any transitions from them begin too low, in a true metal by some tenths of an eV.", "The lowest plasmon is taken as the first energy at which ε₁ rises through zero with an ε₂ under 2, or under 5 if that zero is sharp. The strongest peak of energy loss can lie far higher. Over 8 eV ε₁ often grazes zero, so the plasmon can be many eV wide, and another zero could have counted. Its energy hasn't been tested against measurement."], "structure": {"cell": {"a": 3.39, "b": 10.491, "c": 4.489}, "sites": [["Sc", "4c", 0, 0.1422, 0.25], ["Au", "4c", 0, 0.4114, 0.25]], "relaxed_in": "r²SCAN", "starting_structure": "a calculated one from the Alexandria database"}, "values": {"unscreened_plasma_energy_of_free_electrons_eV": 3.68, "least_unscreened_plasma_energy_over_polarisations_eV": 3.0, "polarisation_of_plasmon_and_onset": "along a", "lowest_plasmon_eV": 12.09, "interband_onset_eV": null, "reflectance_percent": {"450 nm": 38, "550 nm": 52, "633 nm": 64, "650 nm": 64}, "permittivity_at_633_nm": {"ε1": -9.6, "ε2": 14}, "dip_in_reflectance": {"wavelength_nm": 410, "reflectance_percent": 37}, "interband_ε2": {"0.5 eV": 53, "0.75 eV": 55, "1 eV": 50, "1.25 eV": 30, "1.5 eV": 21, "2 eV": 12, "3 eV": 8.7, "5 eV": 6.7}, "plasmonic_quality_−ε1/ε2_at_633_nm": 0.68, "colour_CIELAB": {"L*": 78, "a*": 3, "b*": 16, "C*": 16}, "sunlight_absorbed_by_an_opaque_piece_percent": 40, "daylight_through_a_10_nm_film_percent": 39, "width_of_hyperbolic_range_eV": 0.0, "absorption_of_a_small_sphere_in_water_um2_per_um3": {"400 to 700 nm": 24, "700 to 1350 nm": 5.0}, "mean_interband_ε2_from_800_to_2500_nm": 42}, "ground_state": {"method": "r²SCAN", "program": "dft", "energy_above_hull_meV_per_atom": 0, "magnetic_order": "none"}, "notes_on_the_results": {"notes": ["The free electrons' plasma energy is 3.68 eV (4.3 along a, 3.0 along b and 3.6 along c). The plasmon is given for light polarised along a, where the crystal conducts best. That polarisation's ε₁ first rises through zero at 2.79 eV, but with an ε₂ of 8.7 that is too damped to count as a plasmon. The lowest zero that is sharp, or has little loss, is the plasmon at 12.09 eV.", "Up to 8 eV, the mean ε₂ of the transitions between bands has local peaks of 10 at 3.3 eV and 10 at 6.2 eV. For light polarised along a, the ε₂ of the transitions between bands is already over 1 at 0.3 eV, the lowest energy that is looked at, so no onset is given. A clear window, in which it stays under 1 just above the plasmon, is looked for only where the plasmon lies under 5 eV.", "At 633 nm, by axis, ε is −8.5 + 11i along a, −15 + 18i along b and −5.5 + 13i along c. Depending on the polarisation, it reflects 64% along a, 71% along b and 57% along c, a contrast of 14 points.", "Between 0.5 and 5 eV, a small sphere of it in water absorbs with its most prominent peak at 2.53 eV, where its cross-section for each volume is 32 μm² per μm³ and ε is −1.9 + 6.2i for the polarisation that absorbs most. By 5 eV that cross-section has risen further, to 52. The sphere's plasmon needs ε₁ near −3.5 and a small ε₂.", "From 3.12 eV to 4.78 eV, ε₁ is negative for one polarisation and positive for another, and that is the widest of several such stretches. But to count as hyperbolic it has to be larger in size than ε₂ in both, and no such range is 0.05 eV wide. Within that stretch it comes nearest at 4.48 eV, where ε is −1.7 + 5.3i along a, 3.1 + 5.5i along b and 3.9 + 8.7i along c."]}, "run_times": {"this_property": ["r²SCAN single point with independent-particle optics (4 atoms, 756 k-points, 378-point k-mesh for the optics, 66 bands, k·p interpolation between the k-points): 58 s on 4 vCPUs (Intel Xeon)."]}}